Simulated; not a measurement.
{"formula": "LaY2MgAu4", "space_group": "R-3m", "property": "plasma frequency and Fermi velocity", "method": {"name": "r²SCAN", "program": "The DFT code and BoltzTraP2 26.3.1", "known_error": "In our tests on 28 metals, its plasma frequencies missed the measured ones by 13% in the median and were mostly too high, most of all in the magnets Fe and FeSn, at 1.7 and 2.6 times the measured."}, "notes": ["BoltzTraP2 interpolated the bands from 396 irreducible k-points. The sums over the Fermi surface are at 300 K, without spin–orbit coupling. The plasma frequency is Drude's, unscreened. All electrons are taken to have one mean free path λ, which isn't calculated. Correlations that make electrons heavier are left out."], "structure": {"cell": {"a": 4.986, "c": 25.822}, "sites": [["La", "3a", 0, 0, 0], ["Y", "6c", 0, 0, 0.2387], ["Mg", "3b", 0, 0, 0.5], ["Au", "6c", 0, 0, 0.122], ["Au", "6c", 0, 0, 0.3923]], "relaxed_in": "r²SCAN", "starting_structure": "a calculated one from the Alexandria database"}, "values": {"plasma_frequency_eV": 3.47, "rms_fermi_velocity_1e5_m_per_s": 4.2, "resistivity_times_mean_free_path_1e-16_ohm_m2": 18.4, "lowest_plasma_frequency_eV": 3.34, "highest_plasma_frequency_eV": 3.7, "resistivity_times_mean_free_path_along_best_axis_1e-16_ohm_m2": 16.8, "resistivity_times_mean_free_path_along_worst_axis_1e-16_ohm_m2": 19.3}, "ground_state": {"method": "r²SCAN", "program": "dft", "energy_above_hull_meV_per_atom": 49, "magnetic_order": "none"}, "notes_on_the_results": {"notes": ["The plasma frequency is 3.34 eV in the ab plane and 3.70 along c, with a root mean square of 3.47. On their own k-mesh, these sums have 0.60 states per eV and atom at the Fermi level.", "The resistivity times λ is 19.3 × 10⁻¹⁶ Ω m² in the ab plane and 16.8 along c, with a harmonic mean of 18.4."]}, "run_times": {"this_property": ["r²SCAN single point with band energies (8 atoms, 256 k-points, bands at 58 k-points): 17 s on 4 vCPUs (AMD EPYC).", "r²SCAN single point with band energies, 4 runs (8 atoms, 256 k-points): from 9 s (bands at 132 k-points) to 16 s (bands at 320 k-points) on 16 vCPUs (AMD EPYC), summing to 48 s.", "BoltzTraP2, band interpolation and Boltzmann transport, 3 runs (8 atoms, 4 bands): from 5 s (58 irreducible k-points) to 6 s (396 irreducible k-points) on 4 vCPUs (AMD EPYC), summing to 16 s.", "Together these used 15 vCPU-minutes."]}}